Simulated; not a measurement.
{"formula": "In2F3", "space_group": "P-1", "property": "orbital make-up of the electronic states", "method": {"name": "r²SCAN, with Löwdin's projections of the states", "program": "our DFT code", "known_error": "In our tests on 61 crystals, our DFT code and VASP agreed within 0.05 eV on a centre and 1 point on a share nine times in ten, but another choice of orbitals often changes a share by 10 to 60% of itself, and typically moves a centre by 0.1 eV, or by 0.3 for an early metal's d and 0.7 for a metal's p."}, "notes": ["Our DFT code projects the states on free atoms' orbitals, made orthogonal by Löwdin's method, and our own script averages over energy, so counts and shares are approximate.", "A shell's centre is the mean energy of the middle 80% of its filled states, over all its element's atoms, and its marks are the means around their 10% and 90% points. Its count includes its share of the bonds, so a formally empty shell has one too.", "What a shell has below the lowest energy that is counted, as in the 2s bands of N, O and F, is left out, so its count can be short.", "Energies are from the valence-band top, and states are counted down to −12 eV, or −17 for In 5s. A shell may have gaps between its marks, so its centre is a mean and needn't be a level. Weight in a distant band can pull a mark far out, and the centre too.", "The shares of the highest filled and the lowest empty state are means over any states that are degenerate with them. Those within 0.3 eV can differ, since a flatter band nearby can outweigh that state.", "The rest of the states lies in shells that aren't named, such as most elements' outer s, or in no orbital, as between the atoms.", "These states are calculated without spin–orbit coupling, which would split In 5p."], "caution": "The crystal's structure or ground state is in some doubt; see the notes after the results.", "structure": {"cell": {"a": 4.383, "b": 5.895, "c": 7.758, "alpha": 103.74, "beta": 103.54, "gamma": 100.71}, "sites": [["In", "2i", 0.0661, 0.0866, 0.2376], ["In", "2i", 0.324, 0.4244, 0.8134], ["F", "2i", 0.1342, 0.4648, 0.2207], ["F", "2i", 0.2344, 0.252, 0.5333], ["F", "2i", 0.4051, 0.7699, 0.7502]], "relaxed_in": "r²SCAN", "starting_structure": "a calculated one from the Alexandria database"}, "values": {"filled_shells": {"In 5s": {"electrons_per_atom": 1.1, "centre_eV": -4.02, "lower_mark_eV": -8.0, "upper_mark_eV": -0.6}, "In 5p": {"electrons_per_atom": 0.9, "centre_eV": -4.07, "lower_mark_eV": -6.8, "upper_mark_eV": -0.8}, "F 2p": {"electrons_per_atom": 5.5, "centre_eV": -5.39, "lower_mark_eV": -7.2, "upper_mark_eV": -4.3}}, "shares_within_0.3_eV_of_the_valence_band_top_percent": {"In 5s": 50, "In 5p": 31, "F 2p": 16, "the rest": 3}, "shares_within_0.3_eV_of_the_conduction_band_bottom_percent": {"In 5s": 59, "In 5p": 23, "F 2p": 9, "the rest": 8}, "shares_of_the_highest_filled_state_percent": {"In 5s": 52, "In 5p": 29, "F 2p": 16, "the rest": 3}, "shares_of_the_lowest_empty_state_percent": {"In 5s": 61, "In 5p": 23, "F 2p": 7, "the rest": 9}}, "ground_state": {"method": "r²SCAN", "program": "our DFT code", "energy_above_hull_meV_per_atom": 25, "magnetic_order": "none"}, "notes_on_the_results": {"notes": ["The remaining notes are on the crystal's structure and ground state.", "Another structure of this formula, one from Alexandria in space group C2/m, lies 24 meV per atom below the crystal.", "In r²SCAN, a gap as narrow as this crystal's is often half the real one, or less."]}, "run_times": {"this_property": ["Our DFT code, r²SCAN single point with density of states (10 atoms, 168 k-points, 1,120-point k-mesh for the density of states): 30 s on 16 vCPUs (AMD EPYC)."]}}